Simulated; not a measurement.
{"material": "amorphous Al₇₀Hf₃₀ oxynitride with 39% N", "family": "amorphous high-κ oxides", "design": {"base": "Al", "second": "Hf", "second_percent": 30, "third": null, "third_percent": 0, "fourth": null, "fourth_percent": 0, "nitrogen": 39}, "nominal_atomic_percent": {"Al": 29.4, "Hf": 12.6, "N": 22.62, "O": 35.38}, "method": "One cell of this glass, which learned potentials quenched from the melt and DFT then relaxed. One cell's values scatter about the glass's. Springs kept the hot anions from pairing. So fast a quench leaves more disorder than a real glass has, and the composition may really crystallise or unmix. VASP then calculated the cells in r²SCAN+rVV10 at one k-point, without spin. A cell counts as relaxed if no force is over 0.15 eV/Å. A learned potential proposes how the ions follow a strain or a field, and directions in which it slides are pinned. That can leave one cell's modulus a fifth too high. The moduli are Voigt's averages, an upper bound. Neighbours are counted within 1.32 times the cation's usual distance to its three nearest anions, and their means are over the cations. The mean bond length averages each kind of bond's median. The formation energy is from the elements' crystals and molecules, whose runs had their own cutoff and k-meshes, with no correction. The electrons' responses are plain r²SCAN's. The spectrum is of independent electrons on a finer mesh, with the empty bands raised by HSE06's shift. Tauc's line is fitted where α is 30,000 to 200,000 per cm, and no gap is given where it ends well below the cells' lowest transitions. The index is at 633 nm, from ε∞ in a finite field, with that spectrum's dispersion.", "check_against_measurements": {"summary": "Against measurements on dense films and bulk glasses of oxides and oxynitrides, this method's mean error, and its root-mean-square error in a change, were: density 1% low and 5% (45 cases); Young's modulus 18% low and 21% (29 cases); index 1% high and 3% (34 cases); dielectric constant κ 3% low and 37% (76 cases); Tauc gap 13% low and 23% (31 cases, and 1 with no value). Over amorphous materials of all sorts, they were 1% high and 2% for 50 bond lengths, and 1% high and 13% for 53 coordination numbers. No formation energy or thermal conductivity was compared.", "properties": {"density": {"bar": "met", "least_change_taken_as_resolved": "12%"}, "Young's modulus": {"bar": "missed, with an error in a change of 21% (23% among films), against a bar of 11% and 64% for predicting no change", "least_change_taken_as_resolved": "26%"}, "refractive index": {"bar": "missed, with an error in a change of 4.1% among films, against a bar of 3.5% and 19% for predicting no change", "least_change_taken_as_resolved": "7%"}, "dielectric constant κ": {"bar": "missed, with an error in a change of 37% (45% among films), against a bar of 15% and 90% for predicting no change", "least_change_taken_as_resolved": "57%"}, "Tauc gap": {"bar": "missed, with an error in a change of 23%, against a bar of 9% and 39% for predicting no change", "least_change_taken_as_resolved": "26%"}, "mean bond length": {"bar": "missed, with an error in a change of 2.7% among films, against a bar of 2% and 22% for predicting no change", "least_change_taken_as_resolved": "4%"}, "mean coordination number": {"bar": "missed, with an error in a change of 13% (15% among films), against a bar of 10% and 69% for predicting no change", "least_change_taken_as_resolved": "17%"}}}, "atoms_in_the_cell": {"Al": 29, "Hf": 13, "N": 23, "O": 35}, "density_g_per_cm3": 5.841, "youngs_modulus_gpa": 173.543, "mean_coordination": 4.857, "mean_bond_length_angstrom": 1.969, "formation_energy_ev_per_atom": -2.55, "static_dielectric_constant": 14.021, "refractive_index": 2.067, "tauc_gap_ev": 4.471, "bulk_modulus_gpa": 134.015, "shear_modulus_gpa": 67.57, "electronic_dielectric_constant": 4.122, "hse06_gap_between_levels_at_gamma_ev": 4.431, "failures": [], "structure_from_the_learned_potential": {"cubic_cell_side_angstrom": 10.442, "positions_angstrom": {"Al": [[3.788, 0.146, 9.172], [7.539, 8.261, 1.602], [4.925, 4.714, 2.739], [6.985, 0.2, 9.897], [10.132, 0.607, 5.105], [6.491, 2.772, 1.244], [9.085, 3.404, 6.021], [5.447, 4.138, 8.069], [9.764, 9.943, 10.25], [0.85, 9.385, 7.234], [2.612, 10.204, 3.685], [4.57, 3.208, 5.882], [7.482, 1.62, 3.63], [1.804, 0.532, 1.035], [7.025, 4.432, 4.34], [8.766, 8.733, 7.609], [4.261, 7.754, 2.798], [0.818, 5.021, 9.937], [4.416, 7.928, 0.211], [6.28, 8.236, 8.303], [1.136, 3.265, 1.871], [7.068, 6.049, 9.879], [7.764, 6.036, 7.023], [2.02, 7.883, 5.176], [3.458, 3.183, 0.004], [2.788, 1.078, 6.494], [5.094, 10.294, 1.603], [0.054, 8.831, 2.804], [3.433, 8.051, 7.646]], "Hf": [[4.902, 6.561, 5.392], [7.189, 1.092, 6.861], [4.768, 9.691, 5.571], [2.371, 4.932, 7.312], [9.914, 6.457, 5.085], [8.307, 3.389, 9.333], [7.802, 9.039, 4.693], [1.889, 6.031, 2.445], [0.868, 1.844, 8.643], [8.591, 4.978, 1.946], [1.549, 3.378, 4.85], [1.492, 7.917, 10.252], [4.289, 2.04, 3.103]], "N": [[7.081, 4.843, 8.423], [0.641, 9.426, 1.048], [1.002, 0.762, 6.926], [3.502, 0.937, 4.803], [2.57, 1.411, 9.859], [4.675, 3.374, 1.395], [2.792, 2.967, 6.433], [3.031, 7.381, 1.285], [7.162, 9.905, 8.227], [3.32, 0.29, 2.058], [6.088, 1.178, 2.398], [8.401, 7.618, 6.078], [8.729, 8.308, 3.028], [3.296, 8.765, 9.333], [10.33, 8.926, 8.755], [3.91, 6.041, 3.503], [6.47, 0.294, 5.208], [1.152, 5.114, 5.606], [5.578, 8.506, 1.645], [5.232, 3.514, 4.219], [3.451, 8.656, 4.222], [5.114, 8.065, 6.962], [0.937, 7.318, 3.636]], "O": [[2.486, 3.386, 3.071], [9.658, 4.316, 0.016], [8.791, 0.489, 3.906], [0.902, 3.839, 8.477], [1.751, 6.221, 8.866], [2.564, 9.203, 6.615], [7.15, 4.368, 0.434], [5.756, 2.629, 7.123], [0.506, 8.033, 6.121], [9.016, 10.198, 6.31], [0.845, 10.091, 4.011], [8.713, 5.161, 4.028], [0.603, 6.375, 0.735], [0.235, 4.567, 2.571], [7.893, 3.021, 2.431], [0.711, 1.664, 1.741], [9.181, 5.05, 6.603], [8.712, 2.469, 7.507], [5.238, 0.099, 10.246], [7.965, 6.714, 0.823], [7.801, 7.271, 8.473], [4.483, 4.885, 6.719], [4.191, 0.463, 7.472], [7.684, 2.856, 5.075], [3.997, 4.015, 9.023], [6.621, 5.56, 5.682], [8.072, 9.632, 0.444], [2.949, 6.786, 6.405], [10.28, 2.415, 5.145], [1.985, 4.078, 0.534], [6.59, 5.306, 2.801], [7.106, 1.955, 10.121], [5.95, 8.139, 4.465], [9.774, 1.216, 9.69], [5.623, 7.148, 9.634]]}}, "structure_relaxed_by_dft": {"cubic_cell_side_angstrom": 10.425, "positions_angstrom": {"Al": [[3.78, 0.143, 9.156], [7.524, 8.233, 1.609], [4.914, 4.707, 2.731], [6.967, 0.192, 9.874], [10.119, 0.614, 5.092], [6.483, 2.759, 1.236], [9.088, 3.422, 6.01], [5.445, 4.143, 8.063], [9.737, 9.924, 10.246], [0.852, 9.372, 7.21], [2.604, 10.191, 3.676], [4.571, 3.208, 5.878], [7.454, 1.609, 3.632], [1.8, 0.531, 1.03], [7.006, 4.411, 4.338], [8.748, 8.73, 7.607], [4.23, 7.738, 2.788], [0.819, 5.016, 9.916], [4.404, 7.891, 0.213], [6.267, 8.216, 8.302], [1.123, 3.264, 1.853], [7.071, 6.028, 9.862], [7.755, 6.033, 7.018], [2.021, 7.872, 5.159], [3.449, 3.18, 10.418], [2.781, 1.099, 6.49], [5.088, 10.262, 1.597], [0.054, 8.814, 2.804], [3.421, 8.024, 7.633]], "Hf": [[4.902, 6.544, 5.377], [7.197, 1.112, 6.837], [4.75, 9.675, 5.57], [2.368, 4.93, 7.286], [9.892, 6.458, 5.08], [8.308, 3.367, 9.331], [7.786, 9.037, 4.69], [1.892, 5.993, 2.456], [0.835, 1.845, 8.616], [8.569, 4.967, 1.959], [1.557, 3.36, 4.818], [1.489, 7.893, 10.233], [4.275, 2.031, 3.091]], "N": [[7.088, 4.83, 8.405], [0.635, 9.412, 1.049], [0.998, 0.766, 6.907], [3.468, 0.962, 4.787], [2.545, 1.404, 9.836], [4.677, 3.376, 1.382], [2.784, 2.979, 6.42], [3.019, 7.35, 1.282], [7.156, 9.885, 8.201], [3.321, 0.285, 2.05], [6.079, 1.171, 2.375], [8.379, 7.616, 6.081], [8.713, 8.274, 3.04], [3.293, 8.744, 9.323], [10.317, 8.93, 8.742], [3.898, 6.03, 3.504], [6.444, 0.328, 5.188], [1.152, 5.093, 5.568], [5.567, 8.474, 1.651], [5.231, 3.51, 4.213], [3.441, 8.649, 4.207], [5.105, 8.04, 6.953], [0.941, 7.303, 3.625]], "O": [[2.501, 3.402, 3.034], [9.656, 4.302, 0.025], [8.776, 0.487, 3.897], [0.905, 3.835, 8.464], [1.734, 6.219, 8.843], [2.568, 9.189, 6.596], [7.149, 4.353, 0.428], [5.759, 2.632, 7.12], [0.506, 8.018, 6.104], [8.992, 10.196, 6.293], [0.843, 10.066, 4.014], [8.7, 5.128, 4.036], [0.608, 6.357, 0.739], [0.227, 4.551, 2.577], [7.87, 3.018, 2.438], [0.721, 1.655, 1.764], [9.183, 5.064, 6.605], [8.743, 2.477, 7.504], [5.224, 0.091, 10.226], [7.966, 6.694, 0.824], [7.794, 7.26, 8.475], [4.479, 4.885, 6.708], [4.182, 0.468, 7.457], [7.677, 2.842, 5.091], [3.981, 4.02, 8.999], [6.619, 5.55, 5.676], [8.048, 9.601, 0.44], [2.942, 6.772, 6.384], [10.264, 2.418, 5.134], [1.98, 4.074, 0.526], [6.577, 5.305, 2.801], [7.086, 1.945, 10.093], [5.939, 8.147, 4.478], [9.744, 1.22, 9.699], [5.612, 7.111, 9.626]]}}, "run_times": ["melt and quench on the learned potential PET-MAD-S 1.6 (with VASP's single points, to correct its pressure), 6 runs (100 atoms): 3,131 to 8,741 s each on 4 vCPUs (AMD EPYC, Intel Xeon).", "r²SCAN+rVV10 relaxation in VASP, 6 runs (100 atoms): 246 to 717 s each on 16 vCPUs (AMD EPYC, Intel Xeon).", "r²SCAN response to a field in VASP, 4 runs (100 atoms): 1,049 to 1,281 s each on 16 vCPUs (AMD EPYC, Intel Xeon).", "r²SCAN+rVV10 force constants in VASP, 4 runs (100 atoms): 392 to 657 s each on 16 vCPUs (AMD EPYC).", "r²SCAN+rVV10 elastic constants in VASP, 6 runs (100 atoms): 687 to 1,460 s each on 16 vCPUs (AMD EPYC, Intel Xeon).", "HSE06 levels in VASP, 4 runs (100 atoms): 68 to 199 s each on 16 vCPUs (AMD EPYC).", "r²SCAN optical spectrum in VASP, 4 runs (100 atoms): 458 to 608 s each on 16 vCPUs (AMD EPYC)."]}